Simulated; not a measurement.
{"formula": "La4BiSe3", "space_group": "I4/mmm", "property": "plasma frequency and Fermi velocity", "method": {"name": "r²SCAN+rVV10", "program": "The DFT code and BoltzTraP2 26.3.1", "known_error": "In our tests on 28 metals, its plasma frequencies missed the measured ones by 13% in the median and were mostly too high, most of all in the magnets Fe and FeSn, at 1.7 and 2.6 times the measured."}, "notes": ["BoltzTraP2 interpolated the bands from 1352 irreducible k-points. The sums over the Fermi surface are at 300 K, without spin–orbit coupling. The plasma frequency is Drude's, unscreened. All electrons are taken to have one mean free path λ, which isn't calculated. Correlations that make electrons heavier are left out."], "caution": "The crystal's structure or ground state is in some doubt; see the notes after the results.", "values": {"plasma_frequency_eV": 4.27, "rms_fermi_velocity_1e5_m_per_s": 6.21, "resistivity_times_mean_free_path_1e-16_ohm_m2": 17.3, "lowest_plasma_frequency_eV": 3.85, "highest_plasma_frequency_eV": 4.47, "resistivity_times_mean_free_path_along_best_axis_1e-16_ohm_m2": 16.2, "resistivity_times_mean_free_path_along_worst_axis_1e-16_ohm_m2": 20.3}, "structure": {"cell": {"a": 6.245, "c": 12.43}, "sites": [["La", "4c", 0, 0.5, 0], ["La", "4e", 0, 0, 0.2581], ["Bi", "2a", 0, 0, 0], ["Se", "2b", 0, 0, 0.5], ["Se", "4d", 0, 0.5, 0.25]], "relaxed_in": "r²SCAN+rVV10", "starting_structure": "a calculated one from the Alexandria database"}, "ground_state": {"method": "r²SCAN+rVV10", "program": "dft", "energy_above_hull_meV_per_atom": 44, "magnetic_order": "none"}, "notes_on_the_results": {"notes": ["The plasma frequency is 4.47 eV in the ab plane and 3.85 along c, with a root mean square of 4.27. On their own k-mesh, these sums have 0.55 states per eV and atom at the Fermi level.", "The resistivity times λ is 16.2 × 10⁻¹⁶ Ω m² in the ab plane and 20.3 along c, with a harmonic mean of 17.3.", "The remaining notes are on the crystal's structure and ground state.", "Another structure of this formula, one from Alexandria in space group Pmmm, lies 8 meV per atom below the crystal."]}, "run_times": {"this_property": ["r²SCAN+rVV10 single point with band energies (8 atoms, 200 k-points, bands at 46 k-points): 31 s on 4 vCPUs (Intel Xeon).", "r²SCAN+rVV10 single point with band energies, 6 runs (8 atoms, 200 k-points): from 12 s (bands at 320 k-points) to 40 s (bands at 288 k-points) on 16 vCPUs, summing to 2.4 min.", "BoltzTraP2, band interpolation and Boltzmann transport, 4 runs (8 atoms, 6 bands): from 4 s (46 irreducible k-points) to 16 s (1,352 irreducible k-points) on 4 vCPUs (AMD EPYC), summing to 30 s.", "Together these used 42 vCPU-minutes."]}}